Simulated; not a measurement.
{"material": "P6₃/mmc Nb₂AlC(0001) on P6₃/mmc AuSn(10-10)", "family": "joints between two conductors", "design": {"substrate": "AuSn", "film": "Nb2AlC", "fit": 1}, "method": "One abrupt interface between two stoichiometric slabs in vacuum, at 0 K, with the film strained to the substrate. Indices are on the axes of each space group's standard setting. Each crystal was relaxed beforehand in r²SCAN+rVV10 in VASP. The learned potential PET-MAD ranked its faces and endings, and with D3 chose the arrangement, and but for magnetic metals and some other magnets set the film's thinning and inner displacements and each slab's far face, which DFT holds as they are. r²SCAN+rVV10 in our DFT code (PAW, 480 eV, dipole correction) relaxed up to 6 Å on each side of the interface, and the same atoms of each slab alone, for up to three pairs of endings. The values are those of the pair with the highest work of separation less the cost of its two cuts, which is the potential's less what the bare slabs gain in DFT.", "check_against_measurements": {"summary": "The works were compared with published values for 30 pairs. The 6 pairs of solid elements, whose values rest on estimated surface energies, were 0.27 J/m² off (root mean square), but the 24 of a metal on a carbide, nitride or boride, mostly measured as liquid drops and then raised by 28% (the median by which the solid metals' calculated surface energies exceed their liquids' measured surface tensions), were 1.3 J/m² too high on average, and their differences hardly beat predicting none (1.15 against 1.26 J/m²). The work functions of 41 faces, nearly all of elements, were 0.31 eV off, and 0.11 eV too low on average. Works between other compounds, and the distance, are unchecked. About a fifth of the library was added after this comparison: most of its magnets, ordered alloys and semimetals, every crystal of over 24 atoms, and those with Pr, Nd or a noble gas.", "properties": {"work of separation": {"bar": "missed, with an error in a change of 1.18 J/m², against a bar of 0.45 and 1.44 for predicting no change", "least_change_taken_as_resolved": "1.45 J/m²"}, "contact potential": {"bar": "missed, with an error in a change of 0.41 eV, against a bar of 0.30 and 0.82 for predicting no change", "least_change_taken_as_resolved": "0.45 eV"}}}, "warnings": ["Nothing tests how far the two crystals would react in time, or whether this interface could be grown. Other faces, endings or oxygen contents can give very different values."], "caution": "Some of these results are doubtful; see the notes after them.", "substrate": {"formula": "AuSn", "space_group": "P6_3/mmc", "lattice_lengths_A": [4.334, 4.334, 5.586], "face": "(10-10)", "cells_in_the_ending": 1, "outer_planes_before_relaxing": "Sn, Au₂ at 1.3 Å, Sn at 2.5 Å", "on_the_relaxed_bare_face": "each element's outermost atom lies at a depth of 0.0 Å for Sn and 1.1 Å for Au", "bare_work_function_eV": 4.38}, "film": {"formula": "Nb2AlC", "space_group": "P6_3/mmc", "lattice_lengths_A": [3.097, 3.097, 13.922], "face": "(0001)", "cells_in_the_ending": 1, "outer_planes_before_relaxing": "Nb, C at 1.3 Å, Nb at 2.5 Å", "on_the_relaxed_bare_face": "each element's outermost atom lies at a depth of 0.0 Å for Nb, 1.1 Å for C and 4.5 Å for Al", "note": "The lattice lengths are the unstrained crystal's, and the bare levels the strained film's.", "bare_work_function_eV": 4.73}, "fit": "8 cells of Nb₂AlC(0001) on 3 of AuSn(10-10), with [1-100] along [0001], in 72.6 Å² and 112 atoms; the film is strained by +5.0% and +4.1% in the plane and −4.3% along its normal", "values": {"work_of_separation_J_per_m2": 3.21, "shortest_distance_across_A": 2.83, "contact_potential_eV": 0.34}, "standard_errors": {}, "definitions": {"work_of_separation_J_per_m2": "The energy to part the interface into two relaxed slabs, with the film still strained.", "shortest_distance_across_A": "The shortest distance between an atom of the substrate and one of the film.", "contact_potential_eV": "The film's work function less the substrate's, on the bare faces that join."}, "search": ["the learned potential PET-MAD, with D3's dispersion, relaxed 32 placings of 2 pairs of endings, and has a work of separation of 3.39 J/m² for this one", "AuSn ends, before relaxing and in one cell of its face, in Sn, Au₂ at 1.3 Å, Sn at 2.5 Å", "Nb₂AlC ends, before relaxing and in one cell of its face, in Nb, C at 1.3 Å, Nb at 2.5 Å"], "other_endings": ["in the same DFT with Nb₂AlC ending in Al, Nb at 2.2 Å, which ranks 1.10 J/m² behind: contact potential −0.38 eV and work of separation 2.18 J/m², with a bare work function of 4.00 eV for Nb₂AlC and Al–Au nearest across (its joined cell's furthest atom, of Au, moved 1.32 Å; less sure, for a rearranged joined cell)"], "bonding": "shortest distance across 2.83 Å (Nb–Au, the film's atom first); contacts within 1.17 times their covalent radii and 0.7 Å of both atoms' shortest: Nb–Au 20.7 per nm² at 2.83–3.08 Å, Nb–Sn 12.4 per nm² at 2.87–3.39 Å", "structure": {"cell_A": [[0.0, 5.586, 0.0], [-13.003, 0.0, 0.0], [0.0, 0.0, 40.32]], "symbols": "Sn Au Au Sn Sn Au Au Sn Sn Au Au Sn Sn Au Au Sn Sn Au Au Sn Sn Au Au Sn Sn Au Au Sn Sn Au Au Sn Sn Au Au Sn Sn Au Au Sn Sn Au Au Sn Sn Au Au Sn Al Nb C Nb Al Nb C Nb Al Nb C Nb Al Nb C Nb Al Nb C Nb Al Nb C Nb Al Nb C Nb Al Nb C Nb Al Nb C Nb Al Nb C Nb Al Nb C Nb Al Nb C Nb Al Nb C Nb Al Nb C Nb Al Nb C Nb Al Nb C Nb", "substrate_atoms": 48, "positions_from_the_learned_potential_A": [[-8.65, 1.4, 6.91], [-6.48, 5.58, 8.06], [-6.48, 2.8, 8.06], [-4.32, 4.19, 9.17], [-6.5, 1.4, 10.55], [-8.67, 0.0, 11.71], [-8.67, 2.79, 11.71], [-6.5, 4.19, 12.96], [-8.67, 1.4, 14.21], [-6.44, 5.53, 15.34], [-6.42, 2.78, 15.5], [-4.32, 4.12, 16.99], [-6.57, 1.2, 17.79], [-8.71, 0.39, 20.17], [-8.71, 2.66, 18.62], [-6.64, 3.73, 19.98], [-4.31, 1.4, 6.91], [-2.15, 5.58, 8.06], [-2.15, 2.8, 8.06], [-12.98, 4.19, 9.17], [-2.17, 1.4, 10.55], [-4.33, 0.0, 11.71], [-4.33, 2.79, 11.71], [-2.17, 4.19, 12.96], [-4.33, 1.4, 14.21], [-2.19, 0.0, 15.73], [-2.17, 2.8, 15.33], [-0.04, 4.15, 17.0], [-2.18, 1.91, 17.97], [-5.28, 0.67, 20.1], [-3.89, 3.3, 19.83], [-2.2, 5.53, 19.96], [-12.98, 1.4, 6.91], [-10.82, 5.58, 8.06], [-10.82, 2.8, 8.06], [-8.65, 4.19, 9.17], [-10.84, 1.4, 10.55], [-13.0, 0.0, 11.71], [-13.0, 2.79, 11.71], [-10.84, 4.19, 12.96], [-13.0, 1.4, 14.21], [-10.85, 5.56, 15.34], [-10.97, 2.82, 15.5], [-8.66, 4.44, 16.63], [-10.9, 1.25, 17.78], [-12.12, 0.66, 20.11], [-0.51, 3.29, 19.83], [-10.76, 3.74, 19.99], [-5.44, 0.6, 33.41], [-7.08, 5.26, 31.26], [-5.45, 4.33, 30.08], [-5.45, 0.61, 28.9], [-7.08, 5.27, 26.76], [-5.44, 0.62, 24.6], [-5.45, 4.32, 23.46], [-7.06, 5.29, 22.34], [-8.69, 0.6, 33.41], [-10.33, 5.26, 31.26], [-8.7, 4.33, 30.08], [-8.7, 0.61, 28.9], [-10.33, 5.27, 26.76], [-8.7, 0.63, 24.58], [-8.7, 4.32, 23.41], [-10.34, 5.29, 22.34], [-7.07, 3.39, 33.41], [-8.7, 2.47, 31.26], [-7.08, 1.54, 30.08], [-7.08, 3.4, 28.9], [-8.7, 2.47, 26.76], [-7.09, 3.41, 24.6], [-7.09, 1.59, 23.4], [-8.7, 2.5, 22.19], [-11.94, 0.6, 33.41], [-0.58, 5.26, 31.26], [-11.95, 4.33, 30.08], [-11.95, 0.61, 28.9], [-0.57, 5.27, 26.76], [-11.96, 0.62, 24.6], [-11.95, 4.32, 23.47], [-0.56, 5.22, 22.31], [-10.32, 3.39, 33.41], [-11.95, 2.47, 31.26], [-10.33, 1.54, 30.08], [-10.33, 3.4, 28.9], [-11.95, 2.47, 26.76], [-10.31, 3.41, 24.6], [-10.31, 1.6, 23.41], [-11.99, 2.48, 22.3], [-2.19, 0.6, 33.41], [-3.83, 5.26, 31.26], [-2.2, 4.33, 30.08], [-2.2, 0.61, 28.9], [-3.82, 5.27, 26.76], [-2.2, 0.59, 24.59], [-2.2, 4.29, 23.42], [-3.84, 5.22, 22.3], [-0.56, 3.39, 33.41], [-2.2, 2.47, 31.26], [-0.57, 1.54, 30.08], [-0.57, 3.4, 28.9], [-2.2, 2.47, 26.76], [-0.59, 3.38, 24.61], [-0.62, 1.52, 23.41], [-2.2, 2.47, 22.19], [-3.82, 3.39, 33.41], [-5.45, 2.47, 31.26], [-3.83, 1.54, 30.08], [-3.83, 3.4, 28.9], [-5.45, 2.47, 26.76], [-3.81, 3.38, 24.61], [-3.78, 1.52, 23.41], [-5.41, 2.47, 22.3]], "relaxed_positions_A": [[-8.65, 1.4, 6.91], [-6.48, 5.58, 8.06], [-6.48, 2.8, 8.06], [-4.32, 4.19, 9.17], [-6.5, 1.4, 10.55], [-8.67, 0.0, 11.71], [-8.67, 2.79, 11.71], [-6.5, 4.19, 12.96], [-8.67, 1.4, 14.21], [-6.49, 5.57, 15.32], [-6.38, 2.83, 15.52], [-4.32, 4.14, 17.03], [-6.43, 1.25, 17.78], [-8.7, 0.43, 20.17], [-8.7, 2.61, 18.48], [-6.73, 3.69, 20.02], [-4.31, 1.4, 6.91], [-2.15, 5.58, 8.06], [-2.15, 2.8, 8.06], [-12.98, 4.19, 9.17], [-2.17, 1.4, 10.55], [-4.33, 0.0, 11.71], [-4.33, 2.79, 11.71], [-2.17, 4.19, 12.96], [-4.33, 1.4, 14.21], [-2.17, -0.0, 15.75], [-2.17, 2.82, 15.32], [-0.03, 4.14, 17.04], [-2.19, 1.96, 17.97], [-5.31, 0.63, 20.16], [-3.89, 3.28, 19.97], [-2.2, 5.55, 19.99], [-12.98, 1.4, 6.91], [-10.82, 5.58, 8.06], [-10.82, 2.8, 8.06], [-8.65, 4.19, 9.17], [-10.84, 1.4, 10.55], [-13.0, 0.0, 11.71], [-13.0, 2.79, 11.71], [-10.84, 4.19, 12.96], [-13.0, 1.4, 14.21], [-10.84, 5.58, 15.32], [-10.98, 2.84, 15.52], [-8.67, 4.59, 16.73], [-10.97, 1.26, 17.78], [-12.08, 0.63, 20.16], [-0.49, 3.29, 19.98], [-10.66, 3.69, 20.02], [-5.44, 0.6, 33.49], [-7.07, 5.26, 31.35], [-5.45, 4.33, 30.16], [-5.45, 0.6, 28.99], [-7.07, 5.26, 26.84], [-5.44, 0.61, 24.66], [-5.46, 4.31, 23.48], [-7.07, 5.3, 22.37], [-8.69, 0.6, 33.49], [-10.32, 5.26, 31.35], [-8.7, 4.33, 30.16], [-8.7, 0.6, 28.99], [-10.32, 5.26, 26.84], [-8.7, 0.62, 24.65], [-8.7, 4.32, 23.45], [-10.32, 5.3, 22.38], [-7.06, 3.39, 33.49], [-8.7, 2.46, 31.35], [-7.07, 1.54, 30.16], [-7.07, 3.4, 28.99], [-8.7, 2.47, 26.84], [-7.08, 3.4, 24.66], [-7.08, 1.58, 23.47], [-8.7, 2.48, 22.27], [-11.94, 0.6, 33.49], [-0.57, 5.26, 31.35], [-11.95, 4.33, 30.16], [-11.95, 0.6, 28.99], [-0.57, 5.26, 26.84], [-11.95, 0.61, 24.66], [-11.93, 4.31, 23.48], [-0.55, 5.23, 22.36], [-10.31, 3.39, 33.49], [-11.95, 2.46, 31.35], [-10.32, 1.54, 30.16], [-10.32, 3.4, 28.99], [-11.95, 2.47, 26.84], [-10.31, 3.4, 24.66], [-10.31, 1.58, 23.47], [-11.97, 2.46, 22.35], [-2.19, 0.6, 33.49], [-3.82, 5.26, 31.35], [-2.2, 4.33, 30.16], [-2.2, 0.6, 28.99], [-3.82, 5.26, 26.84], [-2.2, 0.59, 24.65], [-2.2, 4.29, 23.47], [-3.84, 5.23, 22.36], [-0.56, 3.39, 33.49], [-2.2, 2.46, 31.35], [-0.57, 1.54, 30.16], [-0.57, 3.4, 28.99], [-2.2, 2.47, 26.84], [-0.58, 3.38, 24.66], [-0.6, 1.52, 23.46], [-2.2, 2.47, 22.28], [-3.81, 3.39, 33.49], [-5.45, 2.46, 31.35], [-3.82, 1.54, 30.16], [-3.82, 3.4, 28.99], [-5.45, 2.47, 26.84], [-3.81, 3.38, 24.66], [-3.79, 1.52, 23.46], [-5.43, 2.46, 22.35]], "largest_force_eV_per_A": 0.07}, "notes_on_the_results": {"warnings": ["The joined cell has rearranged, moving an atom of Au in AuSn by 1.5 Å, and another search could end elsewhere.", "In the joined cell, through much of the slab of AuSn, some distances between neighbours have changed by about 0.3 Å beyond any strain, so it may no longer have the structure that is named."]}, "run_times": ["structure search with the learned potential PET-MAD and D3 (112 atoms): 219 s on 16 vCPUs (AMD EPYC).", "r²SCAN+rVV10 relaxation of a slab in our DFT code, 5 runs (48 to 112 atoms): 54 to 451 s each on 16 vCPUs (AMD EPYC).", "r²SCAN+rVV10 single point of a slab in our DFT code, 5 runs (48 to 112 atoms): 25 to 555 s each on 16 vCPUs (AMD EPYC, Intel Xeon)."]}